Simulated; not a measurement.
{"formula": "BeAl2O4", "space_group": "Pnma", "property": "the elastic constants, and the bulk, shear and Young's moduli", "method": {"name": "small strains, starting from the crystal as relaxed in r²SCAN+rVV10", "program": "our DFT code", "run_in": "r²SCAN+rVV10", "as_run": ["Our DFT code strained the relaxed crystal, in r²SCAN+rVV10."], "in_general": "The cell is strained slightly along each independent direction, its atoms are relaxed, and the elastic constants are read from the stresses, in the ground state's own method and magnetic order. The moduli are Hill's means for a dense polycrystal at 0 K. They say how a perfect crystal gives at first, and nothing of when it yields or breaks. Our DFT code, VASP or ABINIT gives the forces and stresses, and our own scripts fit the constants to them. Outside our DFT code they also relax the atoms, and they correct VASP's stress for its cutoff."}, "notes": ["Our DFT code strained the relaxed crystal, in r²SCAN+rVV10."], "values": {"bulk_modulus_in_GPa": 239, "shear_modulus_in_GPa": 165, "Young's_modulus_in_GPa": 403}, "structure": {"cell": {"a": 9.385, "b": 5.464, "c": 4.416}, "sites": [["Be", "4c", 0.0926, 0.25, 0.4328], ["Al", "4a", 0, 0, 0], ["Al", "4c", 0.2725, 0.25, 0.9948], ["O", "4c", 0.0902, 0.25, 0.7866], ["O", "4c", 0.4332, 0.25, 0.241], ["O", "8d", 0.1634, 0.0155, 0.2566]], "relaxed_in": "r²SCAN+rVV10", "starting_structure": "a measured one from the Crystallography Open Database"}, "notes_on_the_results": {"notes": ["Elastic constants in GPa (atoms relaxed under strains of about 1%, x along a and y in the plane of a and b): C₁₁ = 450, C₁₂ = 128, C₁₃ = 112, C₂₂ = 477, C₂₃ = 106, C₃₃ = 537, C₄₄ = 151, C₅₅ = 158, C₆₆ = 151.", "A polycrystal, by Hill's mean: bulk modulus 239 GPa, shear modulus 165 GPa, Young's modulus 403 GPa, Poisson's ratio 0.22."]}, "run_times": {"this_calculation": ["Our DFT code, r²SCAN+rVV10 relaxation in a fixed cell for the elastic constants, 6 runs (28 atoms, 80 k-points): from 36 s (6 steps) to 2.0 min (5 steps) on 16 vCPUs (Intel Xeon), summing to 5.9 min."]}}